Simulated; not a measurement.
{"formula": "NaTl2Rh3F12", "space_group": "R-3m", "property": "refractive index and optical absorption", "method": {"name": "r²SCAN by independent particles, moved to HSE06's gap, without excitons, local fields, phonons or spin–orbit coupling", "program": "dft"}, "notes": ["If this gap lies between the filled and the empty d levels of Rh, excitations within that shell can absorb light far below it.", "The onsets share the error of HSE06's gap. In our tests on 13 compounds of Ru, Rh or Os without moments, to which it gave under 2.3 eV, HSE06's gap was always wider than the measured one, by 0.35 eV on average.", "In our tests on five halides of Tl or Pb, HSE06's gap with the coupling was 0.4 to 1.0 eV narrower than the measured one.", "Coordinates of k are in the reciprocal axes of the conventional cell.", "The remaining notes are on the crystal's structure and ground state.", "In our tests on compounds of Rh, Ir, Pd, Pt or Au with oxygen or a halogen, the gap in r²SCAN was typically 30 to 50% narrower than HSE06's, which may itself be too wide."], "caution": "Some of these results are doubtful; see the notes after them.", "structure": {"cell": {"a": 7.362, "c": 17.876}, "sites": [["Na", "3a", 0, 0, 0], ["Tl", "6c", 0, 0, 0.3705], ["Rh", "9d", 0.5, 0, 0.5], ["F", "18h", 0.1366, 0.8634, 0.1531], ["F", "18h", 0.1571, 0.8429, 0.7234]], "relaxed_in": "r²SCAN", "starting_structure": "a calculated one from the Alexandria database"}, "values": {"refractive_index_at_long_wavelengths": 1.79, "electronic_permittivity": 3.2, "refractive_index_at_589_nm": 1.84, "refractive_index_at_589_nm_by_polarisation": {"across c": 1.86, "along c": 1.8}, "birefringence_at_long_wavelengths": 0.035, "birefringence_at_589_nm": 0.06, "abbe_number": 19, "onset_of_direct_absorption_at_1_per_μm_eV": 3.36, "onset_above_band_gap_eV": 0.13, "onset_of_direct_absorption_at_10_per_μm_eV": 4.01, "direct_absorption_at_589_nm_per_μm": 0, "efficiency_of_an_ideal_solar_cell_0.5_μm_thick_by_direct_absorption_percent": 1.7}, "ground_state": {"method": "r²SCAN", "program": "dft", "energy_above_hull_meV_per_atom": 29, "magnetic_order": "none"}, "notes_on_the_results": {"notes": ["The shift to HSE06's gap, of 1.75 eV, is probably set by d or f levels. It would then be false for the other transitions, and this spectrum far from the real one.", "Every transition is moved up by 1.75 eV, which makes the least direct gap 3.33 eV, as in HSE06. The band gap in HSE06 is 3.23 eV, and without phonons nothing is absorbed between the two.", "The transition across r²SCAN's least direct gap, at a point near k = (0, 0, 0.83), is forbidden or nearly so: its Kane energy 2|p|²/m is under 0.01 eV. No transition at that point up to 3.0 eV higher has a mean Kane energy of 1 eV.", "The polarisations' onsets lie close together: their spread, from where one reaches 1 per μm to where all do, is 0.01 eV.", "Up to 10 eV, the mean ε₂, smoothed by 0.1 eV, has peaks of 2.2 at 4.3 eV, 2.2 at 4.7 eV, 1.2 at 6.5 eV and 6.0 at 9.0 eV.", "The shift exceeds the gap that it corrects, so the strength of the absorption near the edge is uncertain. If p, d or f levels of Tl form a band edge, spin–orbit coupling mixes them, which can brighten a weak or forbidden transition, though not one that parity forbids.", "Spin–orbit coupling, which is left out, narrows the least direct gap by 0.12 eV, and may move the onsets by as much."], "on_the_method": {"known_error": "In our test on pyrite, in which so large a shift was set by d levels, this method put the edge of absorption over 1 eV too high."}}, "run_times": {"this_property": ["HSE06 single point with band energies (18 atoms, 50 k-points, bands at 3 k-points): 55 s on 16 vCPUs (Intel Xeon).", "r²SCAN single point with independent-particle optics (18 atoms, 4×4×4 k-mesh, 159 bands, k·p interpolation between the k-points): 57 s on 4 vCPUs (Intel Xeon).", "r²SCAN single point with independent-particle optics (18 atoms, 4×4×4 k-mesh, 1 k-point for the optics, 42 empty bands): 18 s on 4 vCPUs (Intel Xeon).", "Together these used 20 vCPU-minutes."]}}